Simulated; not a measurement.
{"formula": "YPt2CuGa", "space_group": "I-4m2", "property": "orbital make-up of the electronic states", "method": {"name": "r²SCAN, with Löwdin's projections of the states", "program": "our DFT code", "known_error": "In our tests on 61 crystals, our DFT code and VASP agreed within 0.05 eV on a centre and 1 point on a share nine times in ten, but another choice of orbitals often changes a share by 10 to 60% of itself, and typically moves a centre by 0.1 eV, or by 0.3 for an early metal's d and 0.7 for a metal's p."}, "notes": ["Our DFT code projects the states on free atoms' orbitals, made orthogonal by Löwdin's method, and our own script averages over energy, so counts and shares are approximate.", "A shell's centre is the mean energy of the middle 80% of its filled states, over all its element's atoms, and its marks are the means around their 10% and 90% points. Its count includes its share of the bonds, so a formally empty shell has one too.", "Energies are from the Fermi level, and states are counted down to −12 eV, or −17 for Y 4d, Ga 4s and Ga 4p. A shell may have gaps between its marks, so its centre is a mean and needn't be a level. Weight in a distant band can pull a mark far out, and the centre too.", "Densities of states are of both spins, and are converged to about 5%, except beside narrow peaks and in dips. Those at the Fermi level are averaged over about 0.1 eV, so beside a steep edge they take in its tail.", "The rest of the states lies in shells that aren't named, such as most elements' outer s, or in no orbital, as between the atoms. Most metals' empty p shells aren't projected on, so their neighbours' counts and shares take in part of that weight.", "The d shell of Y is wide enough to take in part of the neighbours' states, so its weight in the filled states and at the Fermi level can be too high.", "These states are calculated without spin–orbit coupling, which would split Pt 5d."], "values": {"filled_shells": {"Y 4d": {"electrons_per_atom": 1.9, "centre_eV": -3.16, "lower_mark_eV": -5.7, "upper_mark_eV": -0.5}, "Pt 5d": {"electrons_per_atom": 9.1, "centre_eV": -3.57, "lower_mark_eV": -5.0, "upper_mark_eV": -1.7}, "Cu 3d": {"electrons_per_atom": 9.7, "centre_eV": -2.76, "lower_mark_eV": -4.4, "upper_mark_eV": -1.6}, "Ga 4s": {"electrons_per_atom": 1.3, "centre_eV": -6.94, "lower_mark_eV": -9.2, "upper_mark_eV": -1.4}, "Ga 4p": {"electrons_per_atom": 2.3, "centre_eV": -3.93, "lower_mark_eV": -6.6, "upper_mark_eV": -0.5}}, "states_at_the_fermi_level_per_eV_per_atom": 0.4, "mean_states_per_eV_per_atom_in_ranges_from_the_fermi_level": {"−1.5 to 0 eV": 0.4, "−0.3 to 0 eV": 0.39, "0 to 0.3 eV": 0.44, "0 to 1.5 eV": 0.44}, "shares_at_the_fermi_level_percent": {"Y 4d": 24, "Ga 4p": 22, "Pt 5d": 20, "Cu 3d": 6, "Ga 4s": 4, "the rest": 23}, "states_at_the_fermi_level_per_eV_per_atom_of_its_element": {"Y 4d": 0.49, "Pt 5d": 0.2, "Cu 3d": 0.13, "Ga 4s": 0.086, "Ga 4p": 0.43}}, "structure": {"cell": {"a": 3.787, "c": 12.384}, "sites": [["Y", "2a", 0, 0, 0], ["Pt", "4e", 0, 0, 0.3907], ["Cu", "2c", 0, 0.5, 0.25], ["Ga", "2d", 0, 0.5, 0.75]], "relaxed_in": "r²SCAN", "starting_structure": "a calculated one from the Alexandria database"}, "ground_state": {"method": "r²SCAN", "program": "our DFT code", "energy_above_hull_meV_per_atom": 78, "magnetic_order": "none"}, "notes_on_the_results": {"notes": ["Within 1.5 eV of the Fermi level the density of states, per eV and atom and averaged over about 0.1 eV, is highest (0.73) at the lower end of that range. Within 1.5 eV of the Fermi level it is lowest (0.32) at −1.10 eV."]}, "run_times": {"this_property": ["Our DFT code, r²SCAN single point with density of states (5 atoms, 10×10×10 k-mesh, 18×18×18 k-mesh for the density of states): 37 s on 16 vCPUs (Intel Xeon)."]}}